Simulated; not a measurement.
{"formula": "YAsTe", "space_group": "Pnma", "property": "band gap", "method": {"name": "HSE06, without phonons or spin–orbit coupling, but for the values that name the coupling", "program": "dft"}, "notes": ["HSE06's band edges were sought on its k-mesh, at points where the ground state's bands lie at or near their edges, and where its own levels pointed to a narrower gap. So a place that symmetry doesn't fix is usually taken from those bands, and is only rough.", "The change that spin–orbit coupling makes to the gap is from HSE06 made self-consistent with it.", "Coordinates of k are in the reciprocal axes of the conventional cell."], "structure": {"cell": {"a": 7.527, "b": 4.043, "c": 9.901}, "sites": [["Y", "4c", 0.2308, 0.25, 0.1587], ["As", "4c", 0.096, 0.25, 0.4607], ["Te", "4c", 0.085, 0.25, 0.8516]], "relaxed_in": "r²SCAN+rVV10", "starting_structure": "a calculated one, made by putting other elements into a structure from the Materials Project or the Crystallography Open Database and relaxing it with the learned potential PET-OMat"}, "values": {"band_gap_eV": 0.58, "gap_type": "indirect, but nearly direct", "valence_top_at": "near k = (0.3, 0, 0.05)", "conduction_bottom_at": "zone-boundary point k = (0.5, 0, 0.5)", "least_direct_gap_eV": 0.6, "least_direct_gap_at": "zone-boundary point k = (0.5, 0, 0.5)", "band_gap_with_spin_orbit_eV": 0.53, "least_direct_gap_with_spin_orbit_eV": 0.56}, "ground_state": {"method": "r²SCAN+rVV10", "program": "dft", "energy_above_hull_meV_per_atom": 0, "band_gap_eV": 0.36, "band_gap_with_spin_orbit_eV": 0.32, "magnetic_order": "none"}, "notes_on_the_results": {"notes": ["The coupling changes the ground state's gap, and its direct gaps on average, by so little that the bands are taken not to be inverted by it."], "on_the_method": {"known_error": "In our tests on 27 semiconductors to which it gave under 1 eV, HSE06 missed the measured gap by 0.2 eV on average."}}, "run_times": {"this_property": ["HSE06 single point with band energies, 3 runs (12 atoms, bands at 5 k-points): from 23 s (20 k-points) to 42 s (72 k-points) on 16 vCPUs (AMD EPYC), summing to 99 s.", "HSE06+SOC single point with band energies (12 atoms, 30 k-points, bands at 2 k-points): 4.0 min on 16 vCPUs (AMD EPYC).", "Together these used 90 vCPU-minutes."]}}